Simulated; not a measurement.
{"formula": "AgAlTe2", "space_group": "I-42d", "property": "large polarons", "method": {"name": "r²SCAN+rVV10, by Fröhlich's model and Feynman's solution of it, from the band masses, the Born charges and the vibrations at Γ, with the response to a field in r²SCAN", "program": "dft", "known_error": "In our tests on six simple semiconductors and halides, the electrons' coupling lay within 20% of the value that follows from measurements in five (listed by Devreese, arXiv:cond-mat/0004497) and was half of it in CuCl (whose measured phonon we took from memory), and holes, edges of d or f bands and compounds of Pb, Bi or Po weren't tested."}, "notes": ["Spin–orbit coupling is left out. Where an edge is made of the levels of Te, other than s levels, it can change that carrier's mass severalfold, and the other values change with the mass.", "Masses are in electron masses, at the polar phonons' energy from each band edge, and α is the Fröhlich coupling. The model leaves out short-range forces, which can trap a carrier whatever its α.", "The remaining notes are on the crystal's structure and ground state.", "r²SCAN+rVV10 puts Cu's and Ag's filled d levels too high, so such a compound's gap is typically 0.6 to 1.1 eV too narrow, and can close.", "With spin–orbit coupling a gap in r²SCAN+rVV10 is usually too narrow, so it needn't be nearer the real one than the gap without."], "structure": {"cell": {"a": 6.346, "c": 12.017}, "sites": [["Ag", "4a", 0, 0, 0], ["Al", "4b", 0, 0, 0.5], ["Te", "8d", 0.2708, 0.25, 0.125]], "relaxed_in": "r²SCAN+rVV10", "starting_structure": "a measured one from the Crystallography Open Database"}, "values": {"electron_frohlich_coupling": 0.207, "electron_polaron_binding_meV": 6.2, "electron_polaron_mass_m_e": 0.15, "hole_frohlich_coupling": 0.354, "hole_polaron_binding_meV": 11, "hole_polaron_mass_m_e": 0.46, "mean_longitudinal_polar_phonon_meV": 30}, "ground_state": {"method": "r²SCAN+rVV10", "program": "dft", "energy_above_hull_meV_per_atom": 0, "magnetic_order": "none"}, "notes_on_the_results": {"notes": ["ε∞ is 7.62 and ε₀ is 9.42, and 1/ε∞ − 1/ε₀, as a mean over directions, is 0.0251. The longitudinal polar modes that screen most lie between 15 and 41 meV.", "Electrons, at Γ: the conductivity mass is 0.14, and α uses ⟨√m⟩² = 0.14. Summed over the polar modes, α is 0.21, and with a mean phonon of 30 meV the length √(ħ/2mω) is 30.2 Å. The polaron is bound by 6.2 meV, and its mass is 0.15.", "Holes, at Γ: the conductivity mass is 0.43, and α uses ⟨√m⟩² = 0.41. Summed over the polar modes, α is 0.35, and with a mean phonon of 30 meV the length √(ħ/2mω) is 17.7 Å. The polaron is bound by 10.6 meV, and its mass is 0.46. With the band's anisotropy, the coupling adds to the polaron's mass, to first order, as α = 0.41 would in a round band. By direction and band, the masses run from about 0.16 to 0.63 or more, so one mass stands for them only roughly.", "Each band within 0.12 eV of an edge is calculated out to 0.4 Å⁻¹ from it, and interpolated smoothly between the calculated directions. The conductivity mass is from the carriers' mean squared speed in those bands, by Boltzmann's weights. Their kT is set to two fifths of the phonons' energy, so that a parabolic band's current would be carried at that energy.", "For the coupling and the range of masses, a band is taken as a parabola in each direction, which understates α and the polaron's mass where it flattens further out. Where it doesn't reach the phonons' energy, the parabola is fitted where it comes nearest to that, and is rough. In the coupling, a split-off band counts by its Boltzmann factor at 300 K, or is left out if it's over 0.04 eV away and flat in some direction. A polaron's mass is the conductivity mass times the factor that Feynman's whole solution gives for the ellipsoid that best fits its band."]}, "run_times": {"this_property": ["r²SCAN+rVV10 finite-difference Γ-point phonons with their ground state (8 atoms, 75 k-points): 3.0 min on 16 vCPUs (AMD EPYC).", "r²SCAN DFPT permittivity and Born charges with their ground state (8 atoms, 75 k-points, 768-point k-mesh for the field's response in a reduced basis): 4.2 min on 16 vCPUs (AMD EPYC).", "r²SCAN+rVV10 single point with band energies, 2 runs (8 atoms, 36 k-points): 18 s (bands at 10 k-points) and 30 s (bands at 49 k-points) on 4 vCPUs (AMD EPYC).", "Together these used 2.0 vCPU-hours."]}}